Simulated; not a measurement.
{"formula": "Nb6CP2", "space_group": "C2/m", "property": "Bader charges", "method": {"name": "r²SCAN, with Bader's analysis of the density", "program": "our DFT code", "known_error": "In our tests on over 100 crystals, our DFT code's and VASP's mean charges of an element differed by 0.01 e in the median, and by about 0.3 e at most, in perchlorates, where our DFT code's match a calculation with all the electrons."}, "notes": ["Sites are numbered by element in the order of the structure's list, and are given only where an element's atoms differ by 0.05 e or more.", "A Bader charge is not an oxidation state: in a salt it's usually smaller, and in an alloy it also counts how the atoms share the space.", "Our own script averages the atoms' charges, and gives any maximum of the density on a bond between two like atoms of a non-metal or metalloid to those atoms.", "Electrons between the atoms, as in an electride, count as an atom's unless the density has a maximum there."], "values": {"mean_charges_e": {"Nb": 0.84, "C": -1.86, "P": -1.59}, "charges_of_unlike_sites_e": {"Nb1": 0.87, "Nb2": 0.48, "Nb3": 1.17}, "mean_basin_volumes_Å3": {"Nb": 15.0, "C": 11.3, "P": 17.7}}, "structure": {"cell": {"a": 10.448, "b": 3.349, "c": 7.817, "beta": 91.39}, "sites": [["Nb", "4i", 0.0476, 0, 0.7274], ["Nb", "4i", 0.3524, 0, 0.5664], ["Nb", "4i", 0.3664, 0, 0.9496], ["C", "2a", 0, 0, 0], ["P", "4i", 0.2623, 0, 0.2481]], "relaxed_in": "r²SCAN", "starting_structure": "a calculated one from the Alexandria database"}, "ground_state": {"method": "r²SCAN", "program": "our DFT code", "energy_above_hull_meV_per_atom": 14, "magnetic_order": "none"}, "run_times": {"this_property": ["Our DFT code, r²SCAN single point with Bader charges (9 atoms, 750 k-points): 14 s on 16 vCPUs (AMD EPYC)."]}}